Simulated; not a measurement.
{"formula": "K3AlAs2", "space_group": "P-1", "property": "point defect", "of": {"defect": "V on Al's site", "site": ["Al", "2i", 0.1683, 0.1109, 0.5098]}, "method": {"name": "r²SCAN+rVV10 supercell at one k-point, searched from several starting structures in PBEsol, corrected for its size, and set against HSE06's band edges", "program": "VASP 6.6.1, with our DFT code for the band edges and the permittivity, and pydefect 0.10.1 for the correction", "known_error": "Twenty-nine levels of Ti to Cu, nearly all in tetrahedral semiconductors, were 0.2 eV from measured ones on average, but both in gaps of over 3.5 eV were 0.8 too high; formation energies were 0.5 eV off for Schottky and Frenkel pairs, nearly all in halides, and a like calculation of neutral oxygen vacancies was 0.8 eV off."}, "notes": ["Charges from +2 to −2 were calculated, in a supercell of 96 atoms whose images lie 12.6 Å apart. There, at one mean-value k-point, away from Γ, VASP relaxed 29 defect structures with PBEsol, and then, with r²SCAN+rVV10, the best at each charge that the defect held. A relaxation stops, often at its first step in the second functional, once it is predicted to gain under 4 meV more in the first or 8 meV in the second, and that gain is counted. One that runs out of steps may have up to 50 meV left. The size correction (after Kumagai and Oba) uses a static permittivity of 9.0 to 13.5 by axis. Of three sites it is on the one that is lowest at a charge of +2, by 0.16 and 1.65 eV in PBEsol. Its other charges were started only there, and on another site its levels may differ. Of the four sites that Al has, only three were calculated."], "caution": "Some of these results are doubtful; see the notes after them.", "structure": {"cell": {"a": 8.983, "b": 12.05, "c": 15.443, "alpha": 96.96, "beta": 106.77, "gamma": 108}, "sites": [["K", "2i", 0.0122, 0.2611, 0.317], ["K", "2i", 0.0182, 0.101, 0.6941], ["K", "2i", 0.0698, 0.3923, 0.5897], ["K", "2i", 0.1531, 0.5812, 0.9757], ["K", "2i", 0.1701, 0.0747, 0.1562], ["K", "2i", 0.2157, 0.5809, 0.257], ["K", "2i", 0.3061, 0.8743, 0.9796], ["K", "2i", 0.3323, 0.7443, 0.6179], ["K", "2i", 0.3847, 0.3994, 0.8519], ["K", "2i", 0.3994, 0.8793, 0.4155], ["K", "2i", 0.4198, 0.0698, 0.7543], ["K", "2i", 0.4643, 0.4178, 0.3086], ["Al", "2i", 0.0867, 0.2318, 0.9468], ["Al", "2i", 0.1683, 0.1109, 0.5098], ["Al", "2i", 0.4173, 0.3559, 0.5088], ["Al", "2i", 0.4287, 0.2815, 0.0771], ["As", "2i", 0.1337, 0.9061, 0.54], ["As", "2i", 0.172, 0.7942, 0.1586], ["As", "2i", 0.2269, 0.373, 0.0948], ["As", "2i", 0.2775, 0.1284, 0.9315], ["As", "2i", 0.2852, 0.5112, 0.4614], ["As", "2i", 0.3023, 0.6635, 0.8147], ["As", "2i", 0.3071, 0.1582, 0.3916], ["As", "2i", 0.3661, 0.2797, 0.646]], "relaxed_in": "r²SCAN+rVV10", "starting_structure": "a measured one from the Crystallography Open Database"}, "values": {"host_band_gap_eV": 1.16, "stable_charges": [2, 1, 0], "transition_levels": [{"charges": "+2/+1", "above_valence_band_eV": 0.34, "below_conduction_band_eV": 0.81}, {"charges": "+1/0", "above_valence_band_eV": 0.88, "below_conduction_band_eV": 0.27}], "formation_energy_with_fermi_level_at_valence_band_top_eV": {"+2": -0.78, "+1": -0.44, "0": 0.45, "-1": 2.14, "-2": 3.41}, "formation_energy_with_fermi_level_in_mid_gap_eV": 0.14, "growth_for_these_energies": {"favours_the_defect": "most", "chemical_potentials_from_elements_at_0_K_eV": {"V": -0.35, "Al": -0.73}, "in_equilibrium_with": ["solid K₆AlAs₃ (structure by analogy)", "solid V₃As from the Materials Project", "solid K₂VAs₂ (structure by analogy)"]}, "unpaired_electrons": {"+2": 0, "+1": 1, "0": 2}, "capture_of_a_carrier": {"charge_before": 2, "captures": "electron", "zero_phonon_line_eV": 0.81, "relaxation_energy_eV": 0.31, "mean_phonon_energy_meV": 24, "huang_rhys_factor": 12.6, "classical_barrier_to_nonradiative_capture_eV": 0.21, "emission_peak_if_radiative_eV": 0.5, "emission_width_at_300_K_eV": 0.31}}, "ground_state": {"method": "r²SCAN+rVV10", "program": "our DFT code", "energy_above_hull_meV_per_atom": 0, "magnetic_order": "none"}, "notes_on_the_results": {"notes": ["Aligned by the mean electrostatic potential, HSE06's valence-band top lies 0.24 eV below r²SCAN+rVV10's, and its conduction-band bottom 0.10 eV above r²SCAN+rVV10's, whose gap is 0.81 eV with the supercell's settings. Unless it is said below, a deep level stays put while those edges move, so its depth changes by that edge's shift.", "At a charge of +2, it has 4 As at 2.37 to 2.40 Å, where Al had 4 As at 2.52 Å. At a charge of +1, with one unpaired electron and 84% of the atoms' spin on one V, it has 4 As at 2.45 Å, where Al had 4 As at 2.52 Å. At a charge of 0, with two unpaired electrons and 91% of the atoms' spin on one V, it has 4 As at 2.53 Å, where Al had 4 As at 2.52 Å.", "At a charge of +2 the defect can capture an electron from the conduction-band bottom, which frees 0.81 eV. The atoms then move, by 2.2 amu^½ Å in mass-weighted distance, and give 0.31 eV to phonons, so the emission peaks at 0.50 eV. Of that relaxation, 0.14 eV is the correction for the cell's size, mostly for the ions' polarisation beyond it. The motion and its forces are only those within the cell. By the forces that set off that motion, the phonons' mean energy is 24 meV, and so the Huang–Rhys factor is 13. That makes the band 0.20 eV wide at half its height in the cold, and 0.31 eV at 300 K. The two states' parabolas cross 0.21 eV up, which is the classical barrier to capture without light. Any error in HSE06's gap passes into these energies. Stiff modes rule the phonons' mean energy, so the Huang–Rhys factor is a lower bound. This isn't the light of a transition within V's own d or f shells, which wasn't calculated. In our tests in GaN, this method's emission peaks were 0.15 to 0.9 eV too low.", "At a charge of −2 at least one starting structure didn't settle, or rearranged the whole cell, and is left out. Where V has a partly filled d or f shell, its levels are less sure, since r²SCAN misplaces such a shell.", "With the Fermi level less than 0.44 eV above the valence-band top its energy is below zero, so it would form until it had pushed the Fermi level back.", "At a charge of −1 and −2, where it isn't stable, the last carriers may be the band's own, which only so small a cell holds near the defect. Only the nearest neighbours are listed, so longer bonds may be left out.", "Another form of this crystal is 3 meV per atom lower, so this one may be unstable to a distortion that this supercell can't hold.", "The remaining notes are on the crystal's structure and ground state.", "At its size, the gap in r²SCAN+rVV10 is typically 20 to 40% too narrow, by our tests, and can be under half the real one."]}, "run_times": {"this_property": ["Our DFT code, r²SCAN single point, 2 runs (48 atoms): 19 s (8 k-points) and 29 s (30 k-points) on 16 vCPUs.", "Our DFT code, r²SCAN single point with band energies, 3 runs (48 atoms, 18 k-points): from 20 s (bands at 7 k-points) to 2.4 min (bands at 94 k-points) on 16 vCPUs, summing to 3.6 min.", "Our DFT code, HSE06 single point (48 atoms, 4 k-points): 14 min on 32 vCPUs (Intel Xeon).", "Our DFT code, r²SCAN DFPT Γ-point phonons, permittivity and Born charges with their ground state (48 atoms, 18 k-points, further k-points of its own for the field's response): 93 min on 16 vCPUs (Intel Xeon).", "pydefect, finite-size charge corrections, 27 runs: 2 to 3 s each on 4 vCPUs, summing to 60 s.", "Its runs, timed or not, include those on the perfect crystal, and any on an element, but not those behind its hull of competing phases."]}}